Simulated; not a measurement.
{"formula": "C38H32As2", "space_group": "C2", "property": "relaxed structure and formation energy", "method": {"name": "r²SCAN+rVV10", "program": "dft", "known_error": "On molecular and organic crystals with hydrogen in our tests, none with a Hubbard U, it put 14 formation energies 0.1 eV per atom below their measured enthalpies, and made volumes 5% too small, on average. Its competing phases and elements may have used any of our builds. Put on one zero, their energies agreed within 0.13 meV per atom in nine of ten, but about one magnetic run in fifty ended in another state."}, "notes": ["The hull is built from a list of measured and predicted phases of these elements, in the same method. Most of those were relaxed by a learned potential and then loosely by DFT, which in a few left the potential's cell as it was.", "The formation energy leaves out zero-point energy, which matters with so much hydrogen.", "The cohesive energy is relative to free atoms, and not to free molecules.", "An organic compound can lie far above the hull and still keep, since its bonds change only over high barriers.", "The groups are judged by their atoms' distances, and leave out bonds to metals.", "A label such as C1 counts that element's sites, in the structure's order.", "Our list of phases has no other structure of this formula, so none was compared.", "In a crystal of molecules, the gap in r²SCAN+rVV10 was typically 35 to 45% narrower than by G₀W₀ in our tests."], "structure": {"cell": {"a": 19.639, "b": 6.426, "c": 12.534, "beta": 110.82}, "sites": [["C", "4c", 0.0085, 0, 0.2085], ["C", "4c", 0.0376, 0.1852, 0.2641], ["C", "4c", 0.0495, 0.8751, 0.1635], ["C", "4c", 0.0402, 0.0348, 0.5301], ["C", "4c", 0.0743, 0.1689, 0.6223], ["C", "4c", 0.0822, 0.8956, 0.4948], ["C", "4c", 0.0877, 0.4812, 0.8027], ["C", "4c", 0.1079, 0.244, 0.2739], ["C", "4c", 0.097, 0.4219, 0.914], ["C", "4c", 0.1198, 0.9346, 0.1739], ["C", "4c", 0.1327, 0.6351, 0.7849], ["C", "4c", 0.1491, 0.1189, 0.2293], ["C", "4c", 0.1499, 0.1631, 0.6733], ["C", "4c", 0.1513, 0.5141, 0.0058], ["C", "4c", 0.1579, 0.889, 0.5456], ["C", "4c", 0.1875, 0.7244, 0.8766], ["C", "4c", 0.1911, 0.0259, 0.6351], ["C", "4c", 0.1972, 0.6635, 0.9874], ["C", "4c", 0.2, 0.7358, 0.5034], ["H", "4c", 0.0266, 0.7312, 0.1203], ["H", "4c", 0.046, 0.9518, 0.799], ["H", "4c", 0.055, 0.7902, 0.4249], ["H", "4c", 0.0624, 0.3038, 0.9301], ["H", "4c", 0.1307, 0.3876, 0.3181], ["H", "4c", 0.1248, 0.6867, 0.6988], ["H", "4c", 0.1515, 0.838, 0.1383], ["H", "4c", 0.1574, 0.4667, 0.0919], ["H", "4c", 0.1894, 0.5764, 0.5243], ["H", "4c", 0.1773, 0.2667, 0.7438], ["H", "4c", 0.2042, 0.1635, 0.2384], ["H", "4c", 0.1834, 0.7458, 0.4106], ["H", "4c", 0.2218, 0.8438, 0.8615], ["H", "4c", 0.2403, 0.734, 0.0584], ["H", "4c", 0.2501, 0.0257, 0.6761], ["H", "4c", 0.2585, 0.7619, 0.5401], ["As", "4c", 0.0131, 0.3706, 0.6653]], "relaxed_in": "r²SCAN+rVV10", "before_relaxation": {"source": "a measured one from the Crystallography Open Database", "space_group": "C2", "cell": {"a": 19.799, "b": 6.838, "c": 12.489, "beta": 111.2}, "sites": [["C", "4c", 0.001, 0, 0.2089], ["C", "4c", 0.0303, 0.1745, 0.2603], ["C", "4c", 0.0366, 0.8785, 0.1603], ["C", "4c", 0.0404, 0.0333, 0.5303], ["C", "4c", 0.0745, 0.163, 0.6195], ["C", "4c", 0.0807, 0.8985, 0.4964], ["C", "4c", 0.0894, 0.4642, 0.8014], ["C", "4c", 0.0993, 0.2253, 0.2622], ["C", "4c", 0.1009, 0.4116, 0.9132], ["C", "4c", 0.1053, 0.935, 0.1614], ["C", "4c", 0.1303, 0.613, 0.782], ["C", "4c", 0.1338, 0.1073, 0.2108], ["C", "4c", 0.1504, 0.1582, 0.6704], ["C", "4c", 0.1522, 0.5081, 0.0033], ["C", "4c", 0.1562, 0.8916, 0.5471], ["C", "4c", 0.184, 0.7044, 0.8727], ["C", "4c", 0.1896, 0.025, 0.6342], ["C", "4c", 0.1945, 0.6519, 0.9829], ["C", "4c", 0.1988, 0.7473, 0.5071], ["H", "4c", 0.0159, 0.7607, 0.1271], ["H", "4c", 0.0447, 0.9639, 0.7928], ["H", "4c", 0.057, 0.8101, 0.4383], ["H", "4c", 0.0741, 0.3106, 0.928], ["H", "4c", 0.1214, 0.3395, 0.2986], ["H", "4c", 0.1219, 0.6531, 0.7072], ["H", "4c", 0.1307, 0.8553, 0.1288], ["H", "4c", 0.1582, 0.4753, 0.0784], ["H", "4c", 0.1709, 0.63, 0.4819], ["H", "4c", 0.1743, 0.2457, 0.7289], ["H", "4c", 0.1785, 0.1462, 0.2094], ["H", "4c", 0.2098, 0.8023, 0.4446], ["H", "4c", 0.2126, 0.801, 0.8583], ["H", "4c", 0.2301, 0.7132, 0.0439], ["H", "4c", 0.2398, 0.024, 0.6689], ["H", "4c", 0.2431, 0.7168, 0.5692], ["As", "4c", 0.0145, 0.352, 0.6644]]}}, "values": {"formation_energy_eV_per_atom": 0.035, "energy_above_hull_meV_per_atom": 178, "cohesive_energy_eV_per_atom": 5.16, "band_gap_eV": 3.67, "gap_is_direct": false, "least_direct_gap_eV": 3.71, "density_g_per_cm3": 1.43, "volume_Å3_per_atom": 10.27, "magnetic_order": "none", "covalent_groups_of_non_metals_per_formula_unit": {"C38H32As2": 1}, "dimensions_of_bonding": 0, "is_polar": true, "nearest_neighbours_Å": {"C–H": 1.08, "C–C": 1.39, "C–As": 1.95}, "neighbours": {"C1, C3, C6, C8, C9, C10, C11, C12, C13, C14, C16, C17 and C18": "1 H at 1.08 to 1.09 Å and 2 C at 1.39 to 1.40 Å (C–C–C 120 to 122°)", "C2, C5 and C7": "2 C at 1.39 to 1.41 Å (119 to 120° apart) and 1 As at 1.95 to 1.97 Å", "C4 and C15": "3 C at 1.39 to 1.50 Å", "C19": "3 H (2 at 1.09 and 1 at 1.10 Å) and 1 C at 1.50 Å", "H1, H2, H3, H4, H5, H6, H7, H8, H9, H10, H11, H12, H13, H14, H15 and H16": "1 C at 1.08 to 1.10 Å", "As": "3 C (1 at 1.95, 1 at 1.96 and 1 at 1.97 Å)"}, "lowest_mixture_of_other_formulas": [{"formula": "CH4", "space_group": "I-43m", "share_of_atoms": 0.556, "formation_energy_eV_per_atom": -0.258, "structure_is_from": "the Materials Project"}, {"formula": "C", "share_of_atoms": 0.417}, {"formula": "As", "share_of_atoms": 0.028}], "energy_above_that_mixture_meV_per_atom": 178}, "measured": ["Measured at an unlisted temperature: a = 19.799 Å, b = 6.838 Å, c = 12.489 Å and β = 111.20° (Kitadai et al., Dalton transactions, 2006; COD 7007035). The relaxed volume is 6.2% smaller. In the measured cell, the relaxed fractional coordinates put the farthest atom 0.68 Å from its measured place."], "notes_on_the_results": {"notes": ["DFT reaches this structure both by itself and after a learned potential has taken the relaxation's first steps. No distortion of lower symmetry was looked for, except any that an order of spins or orbitals brings, so the crystal may be unstable against one.", "Its volume ends 6% smaller and its cell's b ends 6% shorter than in the measured structure from which it began. The calculation leaves out thermal and zero-point expansion.", "The strongest bonds, judged by their lengths, form separate C₃₈H₃₂As₂ groups, and the shortest contact between those is H–H at 2.37 Å. Between atoms other than H it is C–C at 3.47 Å.", "The formation energy is relative to graphite, H₂ molecules and grey As.", "No moments survive from a start with parallel spins.", "The band gap is indirect, from Γ to the zone-boundary point k = (0.5, 0.5, −0.5). The least direct gap lies at the zone-boundary point k = (0, 0, 0.5). Here k is in the reciprocal axes of the conventional cell."]}, "run_times": {"relaxation_and_ground_state": ["The learned potential PET-MAD, first guess at the structure, which DFT may not use (72 atoms): 62 s on 4 vCPUs (AMD EPYC).", "r²SCAN+rVV10 single point, 2 runs (72 atoms, 16 k-points, spin-polarised): 25 to 26 s each on 16 vCPUs (AMD EPYC).", "r²SCAN+rVV10 relaxation, 5 runs (72 atoms): from 16 s (16 k-points, 2 steps) to 69 s (16 k-points, 14 steps) on 16 vCPUs, summing to 3.2 min.", "r²SCAN+rVV10 single point with band energies, 3 runs (72 atoms, 16 k-points): from 22 s (bands at 10 k-points) to 58 s (bands at 55 k-points) on 16 vCPUs (AMD EPYC), summing to 2.2 min.", "Together these used 1.7 vCPU-hours."]}}